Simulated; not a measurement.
{"formula": "Sc2MgZr2", "space_group": "P-3m1", "property": "electric field gradients and quadrupole couplings", "method": {"name": "r²SCAN", "program": "dft", "known_error": "In our tests on 74 crystals, none a known magnet or with a U, 83 quadrupole couplings lay typically 10% from the measured ones, but small ones can be far off, and in four salts with nearly degenerate d orbitals Fe's Mössbauer splittings were mostly 1.6 to 3 times too large."}, "notes": ["The gradients are for atoms at rest. Vzz is the tensor's principal value of largest size. A coupling is the size of eQVzz/h, for the isotope's tabulated quadrupole moment Q (Stone, IAEA, INDC(NDS)-0833, 2021).", "The gradients are those of the magnetic state, whose order, uneven filling of the orbitals or slight distortion can give a site a gradient or an asymmetry that the structure's symmetry forbids. Where it makes a site's atoms differ, the largest is given. An NQR line leaves out the hyperfine field of that order, which would split it."], "caution": "Some of these results are doubtful; see the notes after them.", "structure": {"cell": {"a": 3.259, "c": 13.075}, "sites": [["Sc", "2d", "1/3", "2/3", 0.2056], ["Mg", "1a", 0, 0, 0], ["Zr", "2d", "1/3", "2/3", 0.598]], "relaxed_in": "r²SCAN", "starting_structure": "a calculated one from the Alexandria database"}, "values": {"sites": {"Sc": {"Vzz_1e21_V_per_m2": 0.14, "asymmetry": 0.0, "Vzz_axis": "along c", "isotope": "45Sc", "quadrupole_coupling_size_MHz": 0.753, "highest_NQR_line_MHz": 0.161}, "Mg": {"Vzz_1e21_V_per_m2": -1.72, "asymmetry": 0.0, "isotope": "25Mg", "quadrupole_coupling_size_MHz": 8.28, "highest_NQR_line_MHz": 2.48}, "Zr": {"Vzz_1e21_V_per_m2": 7.09, "asymmetry": 0.0, "isotope": "91Zr", "quadrupole_coupling_size_MHz": 30.2, "highest_NQR_line_MHz": 9.05}}}, "ground_state": {"method": "r²SCAN", "program": "dft", "energy_above_hull_meV_per_atom": 45, "magnetic_order": "antiferromagnetic"}, "notes_on_the_results": {"notes": ["At Mg and Zr, a coarser mesh of k-points may change the gradient by up to a quarter, or by 0.04 × 10²¹ V/m² where it is small.", "The remaining notes are on the crystal's structure and ground state.", "DFT often gives a metal weak moments that the real one lacks, so this one's may not be real."]}, "run_times": {"this_property": ["r²SCAN single point with electric field gradients, 2 runs (5 atoms, spin-polarised): 56 s (1,815 k-points) and 2.1 min (4,375 k-points) on 16 vCPUs (AMD EPYC)."]}}